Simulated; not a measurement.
{"formula": "RuP2", "space_group": "Pnnm", "property": "Seebeck coefficient against doping and temperature", "of": {"carriers": "electrons"}, "method": {"name": "Boltzmann equation at a constant relaxation time, on r²SCAN's bands with spin–orbit coupling", "program": "The DFT code and BoltzTraP2 26.3.1", "known_error": "In our tests on 18 doped crystals with gaps under 1 eV in r²SCAN, it missed 76 measured coefficients by 24 μV/K in the median, and nine in ten by under 100."}, "notes": ["BoltzTraP2 interpolated the bands from 531 k-points that symmetry leaves distinct, and misses further points near the edges by about 2 meV.", "Each mass is that of one parabolic band with as many electrons and the same conductivity or Seebeck coefficient. Those are of the electrons alone, and count the undoped crystal's own among them.", "The values without an axis are for grains of all orientations side by side.", "While one sign of carrier conducts, the coefficient depends on how the relaxation time changes with energy, and not on its length. The second set of values has scattering in proportion to the density of states, which in doped crystals missed measurements by more, nearly always falling short, and sometimes had the wrong sign.", "Doping only moves the Fermi level in the static crystal's bands, which is crude at 10²¹ per cm³. Phonon drag and polarons are left out, and whether the crystal can be so doped or so heated isn't calculated."], "caution": "Some of these results are doubtful; see the notes after them.", "values": {"net_doping_per_cm3": [1e+18, 1e+19, 1e+20, 1e+21], "seebeck_coefficient_microvolt_per_K": {"300 K": [-528, -331, -150, -41], "600 K": [-474, -420, -230, -83], "900 K": [38, -285, -283, -124]}, "seebeck_coefficient_with_scattering_by_density_of_states_microvolt_per_K": {"300 K": [-476, -282, -112, -20], "600 K": [-437, -369, -183, -40], "900 K": [-50, -282, -226, -63]}, "seebeck_coefficient_by_axis_microvolt_per_K": {"a": {"300 K": [-523, -326, -145, -36], "600 K": [-521, -412, -222, -78], "900 K": [-110, -345, -274, -118]}, "b": {"300 K": [-537, -341, -160, -47], "600 K": [-325, -432, -244, -90], "900 K": [287, -110, -292, -129]}, "c": {"300 K": [-532, -336, -154, -43], "600 K": [-491, -426, -236, -87], "900 K": [-23, -318, -290, -130]}}, "conductivity_over_relaxation_time_1e18_per_ohm_m_s": {"300 K": [0.039, 0.39, 3.8, 34], "600 K": [0.044, 0.37, 3.7, 34], "900 K": [0.37, 0.5, 3.6, 33]}, "conductivity_over_relaxation_time_by_axis_1e18_per_ohm_m_s": {"a": {"300 K": [0.063, 0.63, 6.0, 47], "600 K": [0.065, 0.57, 5.6, 46], "900 K": [0.43, 0.69, 5.2, 45]}, "b": {"300 K": [0.018, 0.18, 1.8, 20], "600 K": [0.025, 0.19, 1.9, 20], "900 K": [0.34, 0.33, 1.9, 20]}, "c": {"300 K": [0.036, 0.36, 3.7, 36], "600 K": [0.042, 0.36, 3.6, 35], "900 K": [0.34, 0.49, 3.6, 35]}}, "undoped_seebeck_coefficient_microvolt_per_K": {"300 K": 414, "600 K": 197, "900 K": 91}, "undoped_seebeck_coefficient_with_scattering_by_density_of_states_microvolt_per_K": {"300 K": 514, "600 K": 156, "900 K": -7}, "undoped_seebeck_coefficient_by_axis_microvolt_per_K": {"a": {"300 K": 80, "600 K": 7, "900 K": -61}, "b": {"300 K": 833, "600 K": 466, "900 K": 328}, "c": {"300 K": 422, "600 K": 158, "900 K": 29}}, "undoped_conductivity_over_relaxation_time_1e18_per_ohm_m_s": {"300 K": 2.1e-05, "600 K": 0.026, "900 K": 0.37}, "undoped_conductivity_over_relaxation_time_by_axis_1e18_per_ohm_m_s": {"a": {"300 K": 2.4e-05, "600 K": 0.03, "900 K": 0.42}, "b": {"300 K": 1.9e-05, "600 K": 0.025, "900 K": 0.35}, "c": {"300 K": 2e-05, "600 K": 0.024, "900 K": 0.34}}, "undoped_carriers_of_each_sign_per_cm3": {"300 K": 180000000000000.0, "600 K": 2.6e+17, "900 K": 4.5e+18}, "fermi_level_above_the_conduction_band_bottom_eV": {"300 K": [-0.09, -0.03, 0.05, 0.26], "600 K": [-0.24, -0.12, 0.01, 0.25], "900 K": [-0.29, -0.22, -0.05, 0.23]}, "conductivity_mass_in_electron_masses": {"300 K": [0.72, 0.72, 0.74, 0.82], "600 K": [0.75, 0.75, 0.76, 0.83], "900 K": [0.78, 0.78, 0.79, 0.85]}, "seebeck_mass_in_electron_masses": {"300 K": [1.3, 1.3, 1.3, 1.4], "600 K": [1.3, 1.3, 1.3, 1.5], "900 K": [1.4, 1.4, 1.4, 1.6]}, "highest_power_factor_over_relaxation_time_1e10_W_per_m_K2_s": {"300 K": 8.7, "600 K": 24, "900 K": 51}, "doping_at_that_power_factor_per_cm3": {"300 K": 1e+20, "600 K": 4e+20, "900 K": 1e+21}, "seebeck_coefficient_at_that_power_factor_microvolt_per_K": {"300 K": -132, "600 K": -128, "900 K": -124}, "gap_of_these_bands_eV": 0.63}, "structure": {"cell": {"a": 5.116, "b": 5.902, "c": 2.896}, "sites": [["Ru", "2a", 0, 0, 0], ["P", "4g", 0.1628, 0.3736, 0]], "relaxed_in": "r²SCAN", "starting_structure": "a measured one from the Crystallography Open Database"}, "ground_state": {"method": "r²SCAN", "program": "dft", "energy_above_hull_meV_per_atom": 0, "magnetic_order": "none"}, "notes_on_the_results": {"notes": ["The undoped crystal's own electrons and holes change the coefficient by 10 μV/K or more up to 10¹⁸ per cm³ at 600 K and up to 10¹⁹ at 900 K, and the second set's often at heavier doping and lower temperature too. Those values, of which some even have their sign reversed, hang on the gap, and on giving electrons and holes the same relaxation time. r²SCAN usually makes a gap too narrow. HSE06 gives these bands a gap of 1.05 eV.", "The bands have a gap of 0.63 eV, against a gap of 0.62 eV without spin–orbit coupling.", "Within 0.3 eV of their bottom, the conduction bands have minima at a point near k = (0, 0, 0.22) (2 valleys). Here k is in the reciprocal axes of the conventional cell. Valleys with a barrier of under 15 meV between them count as one.", "The undoped values hang on the gap, and the coefficient above all on the assumption that electrons and holes have the same relaxation time. At 900 K the two sets disagree even in its sign, so the bands alone don't settle it. At 300 K they hold only for a perfect crystal, since a real one's defects can outnumber so few carriers. At 300 K the coefficient can be tens of μV/K off, since the sums count no state over 18 kT from the Fermi level.", "The highest power factor is sought among the dopings of 10¹⁷ to 10²¹ per cm³ that give the coefficient the carriers' own sign, and leave the Fermi level within 0.5 eV of the gap. At 900 K it is still rising at one of those limits.", "The remaining notes are on the crystal's structure and ground state.", "At its size, the gap in r²SCAN is typically 20 to 40% too narrow, by our tests, and can be under half the real one."]}, "run_times": {"this_property": ["r²SCAN+SOC single point with band energies, 4 runs (6 atoms, 216 k-points): from 5 s (bands at 38 k-points) to 17 s (bands at 90 k-points) on 16 vCPUs (AMD EPYC), summing to 53 s.", "BoltzTraP2, band interpolation and Boltzmann transport (6 atoms, 6 bands, 531 irreducible k-points): 37 s on 4 vCPUs (AMD EPYC).", "BoltzTraP2, band interpolation and search for valleys (6 atoms, 6 bands, 531 irreducible k-points): 29 s on 4 vCPUs (AMD EPYC).", "Together these used 19 vCPU-minutes."]}}